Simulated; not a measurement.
{"formula": "CoNiP", "space_group": "F-43m", "property": "Bader charges", "method": {"name": "r²SCAN, with Bader's analysis of the density", "program": "our DFT code", "known_error": "In our tests on over 100 crystals, our DFT code's and VASP's mean charges of an element differed by 0.01 e in the median, and by about 0.3 e at most, in perchlorates, where our DFT code's match a calculation with all the electrons."}, "notes": ["A Bader charge is not an oxidation state: in a salt it's usually smaller, and in an alloy it also counts how the atoms share the space.", "Our own script averages the atoms' charges, and gives any maximum of the density on a bond between two like atoms of a non-metal or metalloid to those atoms.", "Electrons between the atoms, as in an electride, count as an atom's unless the density has a maximum there.", "The remaining notes are on the crystal's structure and ground state.", "r²SCAN can give a metal moments that are too large, or that the real one lacks, and can choose the wrong order."], "values": {"mean_charges_e": {"Co": 0.27, "Ni": 0.15, "P": -0.42}, "mean_basin_volumes_Å3": {"Co": 10.6, "Ni": 10.7, "P": 13.1}}, "structure": {"cell": {"a": 5.162}, "sites": [["Co", "4a", 0, 0, 0], ["Ni", "4b", 0.5, 0.5, 0.5], ["P", "4c", 0.25, 0.25, 0.25]], "relaxed_in": "r²SCAN", "starting_structure": "a calculated one from the Alexandria database"}, "ground_state": {"method": "r²SCAN", "program": "our DFT code", "energy_above_hull_meV_per_atom": 0, "magnetic_order": "antiferromagnetic"}, "run_times": {"this_property": ["Our DFT code, r²SCAN single point with Bader charges (6 atoms, 2,916 k-points, spin-polarised): 65 s on 16 vCPUs (AMD EPYC)."]}}